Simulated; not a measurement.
{"formula": "ZrHTeI", "space_group": "R3m", "property": "band gap", "method": {"name": "HSE06, without phonons or spin–orbit coupling, but for the values that name the coupling", "program": "dft", "known_error": "In our tests on 150 semiconductors to which it gave 1 to 4 eV, HSE06 missed the measured gap by 0.3 eV on average, and was up to about 1 eV too narrow in ionic ones."}, "notes": ["HSE06's band edges were sought on its k-mesh, at points where the ground state's bands lie at or near their edges, and where its own levels pointed to a narrower gap. So a place that symmetry doesn't fix is usually taken from those bands, and is only rough.", "The change that spin–orbit coupling makes to the gap is from HSE06 made self-consistent with it.", "In our tests on 16 gaps under 4 eV, HSE06 with the coupling was 0.2 eV narrower than measured on average, and it can be 1 eV narrower in an ionic crystal.", "Coordinates of k are in the reciprocal axes of the conventional cell."], "structure": {"cell": {"a": 3.769, "c": 22.45}, "sites": [["Zr", "3a", 0, 0, 0], ["H", "3a", 0, 0, 0.3356], ["Te", "3a", 0, 0, 0.5807], ["I", "3a", 0, 0, 0.7593]], "relaxed_in": "r²SCAN+rVV10", "starting_structure": "a calculated one from the Alexandria database"}, "values": {"band_gap_eV": 1.84, "gap_type": "indirect", "valence_top_at": "near k = (0.05, 0.05, 1.5)", "conduction_bottom_at": "near k = (0.16, 0.16, 0)", "least_direct_gap_eV": 2.38, "least_direct_gap_at": "near k = (0.14, 0, 0.5)", "band_gap_with_spin_orbit_eV": 1.61, "least_direct_gap_with_spin_orbit_eV": 2.14}, "ground_state": {"method": "r²SCAN+rVV10", "program": "dft", "energy_above_hull_meV_per_atom": 0, "band_gap_eV": 1.47, "band_gap_with_spin_orbit_eV": 1.27, "magnetic_order": "none"}, "run_times": {"this_property": ["HSE06 single point with band energies, 2 runs (4 atoms): 14 s (49 k-points, bands at 4 k-points) and 23 s (196 k-points, bands at 5 k-points) on 16 vCPUs.", "HSE06+SOC single point with band energies (4 atoms, 49 k-points, bands at 4 k-points): 59 s on 16 vCPUs (Intel Xeon).", "Together these used 26 vCPU-minutes."]}}